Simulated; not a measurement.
{"formula": "Sr2Au2Al", "space_group": "C2/c", "property": "Mössbauer parameters", "of": {"nucleus": "197Au"}, "method": {"name": "r²SCAN", "program": "dft", "known_error": "Those of linear gold(I) were 11 to 38% too small, and those of square-planar gold(III) up to 1.9 mm/s off, most of all where the measured one is near zero."}, "notes": ["Spin–orbit coupling is left out, which can move the gradients at and beside Au. In our tests it moved some heavy elements' by next to nothing, and Bi's in Bi₂Se₃ by over half.", "The line was fitted to shifts from −1.47 to +2.45 mm/s, so one outside that range may be further off."], "values": {"sites": {"Au": {"isomer_shift_mm_per_s": null, "quadrupole_splitting_mm_per_s": 2.78, "Vzz_1e21_V_per_m2": 26.0, "asymmetry": 0.19, "Vzz_axis": "at 86° to its shortest bond (to Al)"}}}, "structure": {"cell": {"a": 10.838, "b": 6.166, "c": 8.095, "beta": 102.6}, "sites": [["Sr", "8f", 0.1525, 0.1266, 0.1519], ["Au", "8f", 0.1253, 0.3655, 0.5037], ["Al", "4e", 0, 0.6122, 0.25]], "relaxed_in": "r²SCAN", "starting_structure": "a calculated one from the Alexandria database"}, "ground_state": {"method": "r²SCAN", "program": "dft", "energy_above_hull_meV_per_atom": 49, "magnetic_order": "none"}, "notes_on_the_results": {"notes": ["The parameters are for atoms at rest. Velocities are for the γ ray of 77.3 keV. The splitting has the sign of eQVzz, for the ground level's tabulated quadrupole moment Q of +547 mb (Stone, IAEA, INDC(NDS)-0833, 2021).", "At Au the isomer shift comes out as +5.70 mm/s.", "By Löwdin's projections in the DFT code, Au's d orbitals hold 9.65 electrons, and dxy + dx²−y² − (dxz + dyz)/2 − dz² is −0.02, with z along the axis of Vzz. These counts move charge from anions to cations, so they compare only between sites with like neighbours, and to about 0.03 electron. A positive imbalance makes Vzz more positive, but uneven p orbitals, which aren't counted, often outweigh it.", "The isomer shift is against a source in Pt, from the density at the nucleus by a straight line that is fitted to the measured shifts of 12 sites. It misses those by nearly a fifth of their range, so the shift isn't given as a value.", "The remaining notes are on the crystal's structure and ground state.", "Another structure of this formula, one from Alexandria in space group C2/m, lies 11 meV per atom below the crystal."]}, "run_times": {"this_property": ["r²SCAN single point with electric field gradients (10 atoms, 1,521 k-points): 41 s on 16 vCPUs (Intel Xeon).", "r²SCAN single point with electric field gradients on a coarser k-mesh as a check (10 atoms, 784 k-points): 1.9 min on 4 vCPUs (Intel Xeon).", "r²SCAN single point (10 atoms, 384 k-points): 19 s on 16 vCPUs (Intel Xeon).", "Together these used 23 vCPU-minutes."]}}